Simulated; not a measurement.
{"formula": "AlAs", "space_group": "F-43m", "property": "a dopant's or impurity's charge states, levels and formation energy", "of": {"defect": "Au on Al's site"}, "series": ["Guests on Al's site in AlAs (F-43m)", "Au on Al's site in different crystals"], "results": {"r²SCAN": {"method": {"name": "r²SCAN supercell at one k-point, searched from several starting structures in PBEsol, corrected for its size, and set against HSE06's band edges, with the energies of the states that are stable or nearly so from a larger supercell of 128 atoms", "program": "VASP 6.6.1 for the supercells and the alignment of the band edges, and our DFT code for the host's permittivities, gap in HSE06 and competing phases, with our own scripts for the search, the relaxations and the size correction", "known_error": "As it's run here, against 33 measured levels of 4d and 5d metals on a site (21 in Si or Ge), this method was 0.18 eV off on average, or 14% of the gap (35% at worst), and mostly too high, where guessing mid-gap is 26% off. Any that it didn't find in the gap (5) count as at its edge. That passed our mark. The tests of the method as it's run here weren't blind: the calculation, and our rules for which values count, were refined after results on those cases had been seen, though nothing was fitted to them. Formation energies were checked only for 8 interstitial 3d metals in Si, and were 0.43 eV (16%) from measured ones on average, and mostly too low.", "formation_energies": "They are VASP's, all raised by 0.03 eV, which is our DFT code's difference from it on single points at a charge of −1, each with its own elements. That is because VASP's PAW files here are lighter."}, "values": {"host_band_gap_in_HSE06_eV": 2.09, "stable_charges": [0, -1, -2], "further_charges_may_be_stable": true, "transition_levels": [{"charges": "0/-1", "above_valence_band_eV": 0.91, "below_conduction_band_eV": 1.17}, {"charges": "-1/-2", "above_valence_band_eV": 1.47, "below_conduction_band_eV": 0.62}], "formation_energy_with_fermi_level_at_valence_band_top_eV": {"+2": 1.89, "0": 1.75, "-1": 2.67, "-2": 4.14}, "formation_energy_with_fermi_level_in_mid_gap_eV": 1.62, "growth_for_these_energies": {"favours_the_defect": "most", "chemical_potentials_from_elements_at_0_K_eV": {"Au": 0.0, "Al": -1.17}, "in_equilibrium_with": ["elemental Au", "solid Au₂As₃ (structure by analogy)"]}, "unpaired_electrons": {"0": null, "-1": 1, "-2": 0}}, "bader_charges": {"method": "Bader's partition of r²SCAN's density in our DFT code, on VASP's structures and spins, in units of e. They are usually much smaller than formal charges.", "by_the_cell's_charge": {"0": {"guest": -0.22, "atom_that_it_replaces": 2.11, "nearest_neighbours": [{"element": "As", "count": 4, "mean_charge": -1.56, "in_the_perfect_crystal": -2.11}]}, "−1": {"guest": -0.26, "atom_that_it_replaces": 2.11, "nearest_neighbours": [{"element": "As", "count": 4, "mean_charge": -1.68, "in_the_perfect_crystal": -2.11}]}, "−2": {"guest": -0.32, "atom_that_it_replaces": 2.11, "nearest_neighbours": [{"element": "As", "count": 4, "mean_charge": -1.81, "in_the_perfect_crystal": -2.11}]}}}, "second_code": {"method": "Our DFT code repeated the stable states in r²SCAN as single points on VASP's structures and spins, with its own PAW files and its own energies of the elements. It then searched each for a lower electronic state, with the spin free and the atoms held. The structures, the band edges, any change in a larger supercell and any hydrogen-like estimate are taken from the first calculation, so those aren't checked.", "levels_above_valence_band": {"(0/−1)": {"VASP_eV": 0.91, "dft_eV": 0.91, "difference_as_percent_of_the_gap": 0.0}, "(−1/−2)": {"VASP_eV": 1.47, "dft_eV": 1.47, "difference_as_percent_of_the_gap": 0.0}}, "formation_energy_from_the_elements_in_mid_gap": {"VASP_eV": 2.77, "dft_eV": 2.8, "difference_as_percent": 1.1}, "search_by_charge": {"0": "It found no state more than 0.05 eV lower.", "−1": "It found no state more than 0.05 eV lower.", "−2": "It found no state more than 0.05 eV lower."}}, "g0w0": {"method": "Our DFT code ran G₀W₀ from r²SCAN, without spin–orbit coupling, on the host's own cell, with a k-mesh of 4×4×4, and on the defect's closed shells, with the supercell's 54 sites and one k-point. A closed shell's quasiparticle gives the level with the atoms held, and our own code corrects that for the cell's size, taking its charge as a point. VASP's energy of the relaxation that follows is added where an electron leaves, and subtracted where one arrives. A level that takes several electrons at once is the mean of its steps. These levels weren't converged in the cell's size or checked against measurements, and a d or f level can depend strongly on the functional from which G₀W₀ starts.", "host's_gap_eV": 2.4, "levels": {"(−1/−2)": {"r²SCAN's_level_as_percent_of_HSE06's_gap": 70, "G₀W₀'s_level_above_its_valence_band_eV": 1.54, "as_percent_of_its_gap": 64, "steps": [{"from_charge": -2, "to_charge": -1, "G₀W₀'s_level_with_the_atoms_held_eV": 1.55, "r²SCAN's_relaxation_energy_eV": 0.14, "change_in_a_larger_supercell_eV": -0.14}]}}}}, "HSE06": {"method": {"name": "HSE06 supercell at one k-point, with the atoms relaxed from where r²SCAN left them after a search in PBEsol, and from its own state with a further hole, and corrected for its size, with r²SCAN's changes of energy in a larger supercell of 128 atoms", "program": "Our DFT code, after the semilocal runs in VASP 6.6.1, with our own scripts for the search, the relaxations and the size correction", "known_error": "As it's run here, against 33 measured levels of 4d and 5d metals on a site (21 in Si or Ge), this method was 0.12 eV off on average, or 10% of the gap (32% at worst), and mostly too high, where guessing mid-gap is 26% off. Any that it didn't find in the gap (6) count as at its edge. That passed our mark. The tests of the method as it's run here weren't blind: the calculation, and our rules for which values count, were refined after results on those cases had been seen, though nothing was fitted to them."}, "values": {"host_band_gap_eV": 2.09, "stable_charges": [1, 0, -1, -2], "transition_levels": [{"charges": "+1/0", "above_valence_band_eV": 0.21, "below_conduction_band_eV": 1.87}, {"charges": "0/-1", "above_valence_band_eV": 0.81, "below_conduction_band_eV": 1.28}, {"charges": "-1/-2", "above_valence_band_eV": 1.36, "below_conduction_band_eV": 0.73}], "capture_of_a_carrier": {"charge_before": 0, "captures": "electron", "zero_phonon_line_eV": 1.28, "relaxation_energy_eV": 0.18, "mean_phonon_energy_meV": 33, "huang_rhys_factor": 5.4, "classical_barrier_to_nonradiative_capture_eV": 1.68, "emission_peak_if_radiative_eV": 1.1, "emission_width_at_300_K_eV": 0.24}}}, "DD-RSH-CAM": {"method": {"name": "DD-RSH-CAM supercell at one k-point, with the atoms relaxed from where r²SCAN left them after a search in PBEsol, and from its own state with a further hole, and corrected for its size, with r²SCAN's changes of energy in a larger supercell of 128 atoms", "program": "Our DFT code, after the semilocal runs in VASP 6.6.1, with our own scripts for the search, the relaxations and the size correction", "known_error": "As it's run here, against 31 measured levels of 4d and 5d metals on a site (21 in Si or Ge), this method was 0.17 eV off on average, or 13% of the gap (32% at worst), and mostly too high, where guessing mid-gap is 25% off. Any that it didn't find in the gap (6) count as at its edge. That passed our mark. It gave no value for 2 more. The tests of the method as it's run here weren't blind: the calculation, and our rules for which values count, were refined after results on those cases had been seen, though nothing was fitted to them."}, "values": {"host_band_gap_eV": 2.23, "stable_charges": [1, 0, -1, -2], "transition_levels": [{"charges": "+1/0", "above_valence_band_eV": 0.29, "below_conduction_band_eV": 1.94}, {"charges": "0/-1", "above_valence_band_eV": 0.89, "below_conduction_band_eV": 1.34}, {"charges": "-1/-2", "above_valence_band_eV": 1.43, "below_conduction_band_eV": 0.81}]}}}, "formation_energy_from_the_elements_in_mid_gap": {"about": "The guest comes from its element at 0 K, and any atom that it replaces returns to its own, so no compound limits their chemical potentials. The Fermi level is in the middle of HSE06's gap, and each method has its own lowest charge there. The elements have r²SCAN's structures and magnetic orders in each method, but for weak moments and moves worth under 0.05 eV, and any change that r²SCAN found in a larger supercell is added in each, unless the notes on HSE06 say otherwise. Unless it's noted otherwise, the r²SCAN and rev-vdW-DF2 values are VASP's, shifted by our DFT code's difference from it on single points in r²SCAN. The HSE06 value comes from the same code and supercells as its levels, with no dispersion forces. The rev-vdW-DF2 value comes from single points in VASP on r²SCAN's structures and spins, at each charge within 0.5 eV of the lowest in r²SCAN. HSE06's and rev-vdW-DF2's formation energies haven't been checked against measurements.", "r²SCAN": {"program": "VASP, shifted towards our DFT code", "charge": -1, "energy_eV": 2.8}, "HSE06": {"program": "our DFT code", "charge": -1, "energy_eV": 2.78, "by_charge_with_fermi_level_at_valence_band_top_eV": {"+1": 2.81, "0": 3.02, "−1": 3.83, "−2": 5.19}}, "rev-vdW-DF2": {"program": "VASP, shifted towards our DFT code", "charge": -1, "energy_eV": 2.65}, "agreement": {"on_the_sign": "they agree", "spread_eV": 0.15, "spread_as_percent_of_the_mean_size": 5}}, "explaining_quantities": {"about": "These are for the first supercell, and the charges that came out stable, except those whose energy is only an estimate. Each functional relaxes from the last one's structure, and stops once it's predicted to gain under 8 meV more (16 in r²SCAN, after its first step), so distances may be a few hundredths of an Å off its own minimum, or still the last one's. One k-point can split bonds that should be equal, by as much as 6% for a soft centre in a narrow gap, and so a splitting of that size doesn't show a real distortion. A guest's move off its site may be false too. Orbitals are Kohn–Sham ones at the supercell's one k-point, which misses the band edges, and count from that functional's own valence-band top with no correction for the cell's charge, so they aren't transition levels. The nearest atoms needn't all be bonded.", "host_band_edges_on_r²SCAN's_structure_with_the_mean_potentials_aligned": {"r²SCAN": {"valence_band_top_eV": 0.0, "conduction_band_bottom_eV": 1.81}, "HSE06": {"valence_band_top_eV": -0.24, "conduction_band_bottom_eV": 1.85}}, "host_static_permittivity_in_r²SCAN_principal_values": [10.2, 10.2, 10.2], "r²SCAN": {"moments_and_shares": "within VASP's atomic spheres", "nearest_atoms_of_the_replaced_atom_Å": {"As": [2.46, 2.46, 2.46, 2.46]}, "by_charge": {"0": {"is_settled": false, "nearest_atoms_Å": {"As": [2.49, 2.5, 2.6, 2.61]}, "guest_off_its_site_Å": 0.19, "largest_move_of_a_host_atom_Å": 0.17, "the_cell's_moment_μB": 2, "moment_on_the_guest_μB": 0.3, "highest_filled_orbital": {"eV": 0.25, "percent_on_the_guest": 20}, "lowest_empty_orbital": {"eV": 0.62, "percent_on_the_guest": 32}}, "-1": {"nearest_atoms_Å": {"As": [2.51, 2.51, 2.56, 2.56]}, "guest_off_its_site_Å": 0.09, "largest_move_of_a_host_atom_Å": 0.1, "the_cell's_moment_μB": 1, "moment_on_the_guest_μB": 0.17, "highest_filled_orbital": {"eV": 0.57, "percent_on_the_guest": 33}, "lowest_empty_orbital": {"eV": 0.97, "percent_on_the_guest": 32}}, "-2": {"nearest_atoms_Å": {"As": [2.49, 2.49, 2.56, 2.56]}, "guest_off_its_site_Å": 0.16, "largest_move_of_a_host_atom_Å": 0.12, "the_cell's_moment_μB": 0, "highest_filled_orbital": {"eV": 0.98, "percent_on_the_guest": 35}, "lowest_empty_orbital": {"eV": 2.44, "percent_on_the_guest": 1}}}}, "HSE06": {"moments_and_shares": "Hirshfeld's and Voronoi's, in our DFT code", "nearest_atoms_of_the_replaced_atom_Å": {"As": [2.46, 2.46, 2.46, 2.46]}, "by_charge": {"+1": {"nearest_atoms_Å": {"As": [2.48, 2.5, 2.58, 2.58]}, "guest_off_its_site_Å": 0.13, "largest_move_of_a_host_atom_Å": 0.14, "the_cell's_moment_μB": 1, "moment_on_the_guest_μB": 0.22, "highest_filled_orbital": {"eV": 0.0, "percent_on_the_guest": 16}, "lowest_empty_orbital": {"eV": 0.57, "percent_on_the_guest": 14}}, "0": {"nearest_atoms_Å": {"As": [2.48, 2.49, 2.6, 2.6]}, "guest_off_its_site_Å": 0.2, "largest_move_of_a_host_atom_Å": 0.17, "the_cell's_moment_μB": 2, "moment_on_the_guest_μB": 0.4, "highest_filled_orbital": {"eV": 0.16, "percent_on_the_guest": 11}, "lowest_empty_orbital": {"eV": 0.93, "percent_on_the_guest": 21}}, "-1": {"nearest_atoms_Å": {"As": [2.49, 2.5, 2.54, 2.54]}, "guest_off_its_site_Å": 0.1, "largest_move_of_a_host_atom_Å": 0.09, "the_cell's_moment_μB": 1, "moment_on_the_guest_μB": 0.22, "highest_filled_orbital": {"eV": 0.44, "percent_on_the_guest": 20}, "lowest_empty_orbital": {"eV": 1.28, "percent_on_the_guest": 22}}, "-2": {"nearest_atoms_Å": {"As": [2.47, 2.48, 2.54, 2.54]}, "guest_off_its_site_Å": 0.15, "largest_move_of_a_host_atom_Å": 0.1, "the_cell's_moment_μB": 0, "highest_filled_orbital": {"eV": 0.83, "percent_on_the_guest": 21}, "lowest_empty_orbital": {"eV": 2.74, "percent_on_the_guest": 0}}}}, "DD-RSH-CAM": {"moments_and_shares": "Hirshfeld's and Voronoi's, in our DFT code", "nearest_atoms_of_the_replaced_atom_Å": {"As": [2.46, 2.46, 2.46, 2.46]}, "by_charge": {"+1": {"nearest_atoms_Å": {"As": [2.49, 2.51, 2.59, 2.59]}, "guest_off_its_site_Å": 0.12, "largest_move_of_a_host_atom_Å": 0.14, "the_cell's_moment_μB": 1, "moment_on_the_guest_μB": 0.21, "highest_filled_orbital": {"eV": 0.0, "percent_on_the_guest": 15}, "lowest_empty_orbital": {"eV": 0.75, "percent_on_the_guest": 12}}, "0": {"no_atom_moved_in_this_functional": true, "nearest_atoms_Å": {"As": [2.49, 2.5, 2.6, 2.61]}, "guest_off_its_site_Å": 0.19, "largest_move_of_a_host_atom_Å": 0.17, "the_cell's_moment_μB": 2, "moment_on_the_guest_μB": 0.37, "highest_filled_orbital": {"eV": 0.15, "percent_on_the_guest": 9}, "lowest_empty_orbital": {"eV": 1.13, "percent_on_the_guest": 19}}, "-1": {"nearest_atoms_Å": {"As": [2.5, 2.5, 2.54, 2.55]}, "guest_off_its_site_Å": 0.09, "largest_move_of_a_host_atom_Å": 0.1, "the_cell's_moment_μB": 1, "moment_on_the_guest_μB": 0.2, "highest_filled_orbital": {"eV": 0.44, "percent_on_the_guest": 18}, "lowest_empty_orbital": {"eV": 1.45, "percent_on_the_guest": 20}}, "-2": {"nearest_atoms_Å": {"As": [2.48, 2.48, 2.54, 2.55]}, "guest_off_its_site_Å": 0.15, "largest_move_of_a_host_atom_Å": 0.11, "the_cell's_moment_μB": 0, "highest_filled_orbital": {"eV": 0.79, "percent_on_the_guest": 18}, "lowest_empty_orbital": {"eV": 2.88, "percent_on_the_guest": 0}}}}}, "structure": {"host": {"relaxed_in": "r²SCAN", "relaxed_by": "our DFT code", "cell": {"a": 5.679}, "sites": [["Al", "4a", 0, 0, 0], ["As", "4c", 0.25, 0.25, 0.25]], "starting_structure": "a measured one from the Crystallography Open Database"}, "defect_in_r²SCAN": {"supercell_vectors_Å": [[-8.518, 0.0, 8.518], [0.0, 8.518, 8.518], [-8.518, 8.518, 0.0]], "the_16_nearest_atoms_from_the_guest_by_charge_Å": {"0, not settled": [["As", -1.53, 1.23, -1.54], ["As", 1.54, 1.21, 1.55], ["As", -1.43, -1.62, 1.46], ["As", 1.46, -1.62, -1.44], ["Al", -2.84, 2.63, -0.02], ["Al", 2.86, 2.62, 0.03], ["Al", -0.02, 2.63, -2.85], ["Al", 0.03, 2.63, 2.86], ["Al", -2.84, -0.15, 2.85], ["Al", 2.85, -0.15, -2.84], ["Al", -2.88, -0.22, -2.89], ["Al", 2.9, -0.23, 2.9], ["Al", -2.83, -3.01, -0.01], ["Al", -0.01, -3.01, -2.84], ["Al", 2.85, -3.01, 0.02], ["Al", 0.03, -3.01, 2.85]], "-1": [["As", -1.47, 1.37, -1.49], ["As", 1.49, 1.37, 1.49], ["As", -1.41, -1.59, 1.42], ["As", 1.42, -1.59, -1.42], ["Al", -2.82, 2.75, -0.04], ["Al", 2.83, 2.76, 0.04], ["Al", 0.05, 2.76, 2.83], ["Al", -0.03, 2.76, -2.84], ["Al", -2.79, -0.1, 2.8], ["Al", 2.8, -0.09, -2.8], ["Al", -2.83, -0.07, -2.84], ["Al", 2.84, -0.07, 2.84], ["Al", -2.83, -2.95, 0.0], ["Al", 2.84, -2.94, 0.0], ["Al", 0.0, -2.95, -2.84], ["Al", 0.01, -2.95, 2.84]], "-2": [["As", -1.49, 1.32, -1.49], ["As", 1.49, 1.32, 1.5], ["As", 1.43, -1.58, -1.43], ["As", -1.43, -1.57, 1.43], ["Al", -0.04, 2.67, -2.83], ["Al", 2.83, 2.67, 0.05], ["Al", -2.84, 2.67, -0.04], ["Al", 0.04, 2.67, 2.84], ["Al", 2.82, -0.2, -2.82], ["Al", -2.83, -0.2, 2.83], ["Al", 2.83, -0.13, 2.84], ["Al", -2.84, -0.13, -2.83], ["Al", 2.81, -2.97, -0.05], ["Al", 0.04, -2.97, -2.81], ["Al", -0.05, -2.97, 2.81], ["Al", -2.81, -2.97, 0.05]]}}}, "notes": {"on all the methods": ["Charges from +2 to −2 were calculated, in a supercell of 54 atoms whose images lie 12.0 Å apart. There, at one mean-value k-point, away from Γ, VASP relaxed 36 defect structures with PBEsol, and then, with r²SCAN, the best at each charge that the defect held. A relaxation stops, often at its first step in the second functional, once it is predicted to gain under 4 meV more in the first or 8 meV in the second (16 after its first step), and that gain is counted. One that runs out of steps may have up to 50 meV left. The size correction (after Kumagai and Oba) uses a static permittivity of 10.3. Of the structures in PBEsol, 20 began from random distortions, at charges of +2, +1, 0, −1 and −2. Where PBEsol left other forms near the best there, the lowest few were relaxed in r²SCAN too. That stage found no clearly lower state that is counted.", "An electron that might trap itself beside it wasn't sought.", "Only the nearest neighbours are listed, so longer bonds may be left out.", "Every value leaves out spin–orbit coupling, which in r²SCAN narrows the host's gap by 0.09 eV (5%). It is strong in the 5d shell of Au, so any level or spin that involves that shell is less sure.", "The host was relaxed with its symmetry kept. On a coarser k-mesh that both codes took, VASP's gap with the supercell's PAW files differs from our DFT code's in HSE06 by +0.011 eV (+0.5%), and in DD-RSH-CAM by +0.055 eV (+2.5%). The conduction-band bottom is set by our DFT code's gap, so depths below it from VASP's cells would change by as much against VASP's own.", "DD-RSH-CAM's share of exact exchange comes from the electronic permittivity in r²SCAN, and wasn't made self-consistent. Fitted to the screening in the random-phase approximation on r²SCAN's bands, its inverse range is 1.19 Å⁻¹.", "The search can still miss a lower structure. In 91 settled defects of a random sample, twelve further random starting structures at each charge that they held lowered the least energy at some Fermi level by over 0.1 eV in 11, in r²SCAN's first supercell. The median of those falls was 0.4 eV (17% of the gap), and the largest 1.9 eV. Counting unstable charges too, 27 of 424 states fell by over 0.1 eV. This record's values include no such further random structures.", "To scale any error here, 0.1 eV is 4.8% of this crystal's gap in HSE06. The tests and other runs of ours that the methods' notes cite mostly used earlier builds of the programs."], "on r²SCAN": ["Aligned by the mean electrostatic potential, HSE06's valence-band top lies 0.24 eV below r²SCAN's, and its conduction-band bottom 0.05 eV above r²SCAN's, whose gap is 1.81 eV with the supercell's settings. Unless it is said below, a deep level stays put while those edges move, so its depth changes by that edge's shift.", "With r²SCAN, VASP also relaxed the states that are stable or nearly so in a larger supercell, of 128 atoms whose images lie 16.1 Å apart, and corrected them likewise. That changed their energies by +0.12 eV at +2, +0.12 eV at 0, +0.08 eV at −1 and −0.07 eV at −2. The results include those changes, while the structures and the relaxation that follows a capture are the first cell's. Any other charge takes the change of the nearest one that was repeated. Counting from the valence-band top, the first cell alone gave (0/−1) at 0.95 eV; (−1/−2) at 1.62 eV. A still larger cell might move (−1/−2) by up to as much again, either way.", "No positive state was found to be stable in the gap (though the crossing (+2/0) lies only 0.07 eV inside the valence band).", "At a charge of 0, with two unpaired electrons and 63% of the atoms' spin on one Au and two As, it has 4 As at 2.49 to 2.61 Å, where Al had 4 As at 2.46 Å. At a charge of −1, with one unpaired electron and 73% of the atoms' spin on one Au and two As, it has 4 As at 2.51 to 2.56 Å, where Al had 4 As at 2.46 Å. At a charge of −2, it has 4 As at 2.49 to 2.56 Å, where Al had 4 As at 2.46 Å.", "The atoms then move, by 2.7 amu^½ Å in mass-weighted distance, and give 0.20 eV to phonons, so the emission peaks at 0.97 eV. Of that relaxation, 0.04 eV is the correction for the cell's size, mostly for the ions' polarisation beyond it. The motion and its forces are only those within the cell. By the forces that set off that motion, the phonons' mean energy is 34 meV, and so the Huang–Rhys factor is 5.9. That makes the band 0.20 eV wide at half its height in the cold, and 0.26 eV at 300 K. The two states' parabolas cross 1.2 eV up, which is the classical barrier to capture without light. Any error in HSE06's gap passes into these energies. Stiff modes rule the phonons' mean energy, so the Huang–Rhys factor is a lower bound. This isn't the light of a transition within Au's own d or f shells, which wasn't calculated. In our tests of an earlier version of this method in GaN, emission peaks were 0.15 to 0.9 eV too low, or 4 to 26% of its gap.", "Where Au has a partly filled d or f shell, its levels are less sure, since r²SCAN misplaces such a shell. The spin isn't settled, since in the first supercell, with no unpaired electrons the charge of 0 lies only about 0.05 eV higher than with two.", "These further numbers aren't settled. A state at a charge of +1 isn't counted, since a carrier is too loosely held for this method to be trusted on its energy. If it is counted, then by r²SCAN's own states, at +2, +1, 0, −1 and −2, (+1/0) lies 0.14 eV above the valence-band top. A carrier in a wide orbital is counted from its band edge there, and moves with it from r²SCAN to HSE06. The energy of so spread a hole depends on the cell. At its one k-point, the perfect crystal's highest filled level lies 0.07 eV below the valence-band top.", "With the Fermi level less than 0.02 eV below the conduction-band bottom its energy is below zero, so it would form until it had pushed the Fermi level back.", "At a charge of +2, where it isn't stable, the last carriers may be the band's own, which only so small a cell holds near the defect.", "The chemical potentials rest on energies at 0 K in r²SCAN, by our DFT code, of the elements, the host and any competing phases, each relaxed within its symmetry and searched for lower magnetic states in small cells. Those phases were picked from lists of known and predicted crystals by earlier calculations and learned potentials' estimates, so one may have been missed. Unmeasured cells that seem to be only the host with a little of the guest weren't counted.", "The potentials depend on a compound of which our lists have no measured structure. If it isn't really so stable, the defect would usually cost less."], "on HSE06": ["Our DFT code then relaxed the perfect cell and eight of the defect's structures in HSE06, on the same lattice. The perfect cell's atoms hardly moved. The valence-band top is the perfect cell's highest level, moved by HSE06's step from its k-point to the true top, and the gap of 2.1 eV is HSE06's by our DFT code.", "At each structure's end our DFT code searched for a lower electronic state, with the net spin free. The atoms were held in that search, so it can miss a state that is lower only once they have moved. For the states that count it found none more than 0.03 eV lower.", "At a charge of +1 the defect was also relaxed from this hybrid's state at a charge of 0, with a further hole put on another As nearby, which gave no clearly lower state with that hole trapped.", "With r²SCAN, VASP also relaxed the states that are stable or nearly so in a larger supercell, of 128 atoms whose images lie 16.1 Å apart, and corrected them likewise. That changed their energies by +0.12 eV at +2, +0.12 eV at 0, +0.08 eV at −1 and −0.07 eV at −2. HSE06 wasn't run in that cell, and its energies at those charges are given the same changes. A still larger cell might move a level by up to as much again, either way. Any other charge takes the change of the nearest one that was repeated.", "As the Fermi level rises through the gap, the defect's charge goes from +1 to 0, then −1, then −2. (+1/0) lies 0.21 eV above the valence-band top and 1.87 eV below the conduction-band bottom. (0/−1) lies 0.81 eV above the valence-band top and 1.28 eV below the conduction-band bottom. (−1/−2) lies 1.36 eV above the valence-band top and 0.73 eV below the conduction-band bottom.", "Counting from the valence-band top, the study from r²SCAN's energies, in the same gap, has (0/−1) at 0.91 eV; (−1/−2) at 1.47 eV.", "At a charge of 0, with two unpaired electrons and 63% of the atoms' spin on one Au and three As, it has 4 As at 2.48 to 2.60 Å, where Al had 4 As at 2.46 Å. At a charge of +1, with one unpaired electron and 62% of the atoms' spin on one Au and three As, it has 4 As at 2.48 to 2.58 Å, where Al had 4 As at 2.46 Å. At a charge of −1, with one unpaired electron and 65% of the atoms' spin on one Au and two As, it has 4 As at 2.49 to 2.54 Å, where Al had 4 As at 2.46 Å. At a charge of −2, it has 4 As at 2.47 to 2.54 Å, where Al had 4 As at 2.46 Å.", "The defect's own relaxation in HSE06 gained 0.01 eV at +2, 0.00 eV at +1, 0.00 eV at 0, 0.00 eV at −1 and 0.00 eV at −2.", "At a charge of 0 the defect can capture an electron from the conduction-band bottom, which frees 1.28 eV. The atoms then move, by 2.7 amu^½ Å in mass-weighted distance, and give 0.18 eV to phonons, so the emission peaks at 1.10 eV. Of that relaxation, 0.04 eV is the correction for the cell's size, mostly for the ions' polarisation beyond it. The motion and its forces are only those within the cell. By the forces that set off that motion, the phonons' mean energy is 33 meV, and so the Huang–Rhys factor is 5.4. That makes the band 0.18 eV wide at half its height in the cold, and 0.24 eV at 300 K. The two states' parabolas cross 1.7 eV up, which is the classical barrier to capture without light. Any error in HSE06's gap passes into these energies. Stiff modes rule the phonons' mean energy, so the Huang–Rhys factor is a lower bound. This isn't the light of a transition within Au's own d or f shells, which wasn't calculated. This hybrid's light, as it's calculated here, wasn't checked against measurement.", "Where Au has a partly filled d or f shell, its levels are less sure, since its starting structures and spins come from semilocal functionals, and a hybrid too can misplace such a shell.", "The search can miss holes that are trapped on separate anions, and the hybrid was given a further start for them only where its notes say so, on one choice of atoms. So a state with several holes may lie lower than any here, by some tenths of an eV or more, which would move or add levels on the valence band's side.", "A further hole began with its spin parallel to the others. "], "on DD-RSH-CAM": ["Our DFT code then relaxed the perfect cell and eight of the defect's structures in DD-RSH-CAM, on the same lattice. The perfect cell's atoms hardly moved. The valence-band top is the perfect cell's highest level, moved by DD-RSH-CAM's step from its k-point to the true top, and the gap of 2.2 eV is DD-RSH-CAM's by our DFT code. DD-RSH-CAM's share of exact exchange falls from 100% at short range to 12% at long range, which is the inverse of the crystal's electronic permittivity, and is half way between at 0.4 Å.", "At each structure's end our DFT code searched for a lower electronic state, with the net spin free. The atoms were held in that search, so it can miss a state that is lower only once they have moved. For the states that count it found none more than 0.03 eV lower.", "At a charge of +1 the defect was also relaxed from this hybrid's state at a charge of 0, with a further hole put on another As nearby, which gave no clearly lower state with that hole trapped.", "With r²SCAN, VASP also relaxed the states that are stable or nearly so in a larger supercell, of 128 atoms whose images lie 16.1 Å apart, and corrected them likewise. That changed their energies by +0.12 eV at +2, +0.12 eV at 0, +0.08 eV at −1 and −0.07 eV at −2. DD-RSH-CAM wasn't run in that cell, and its energies at those charges are given the same changes. A still larger cell might move a level by up to as much again, either way. Any other charge takes the change of the nearest one that was repeated.", "Counting from the valence-band top, the study from r²SCAN's energies, in HSE06's gap of 2.1 eV, has (0/−1) at 0.91 eV; (−1/−2) at 1.47 eV.", "At a charge of 0, with two unpaired electrons and 63% of the atoms' spin on one Au and three As, it has 4 As at 2.49 to 2.61 Å, where Al had 4 As at 2.46 Å. At a charge of +1, with one unpaired electron and 62% of the atoms' spin on one Au and three As, it has 4 As at 2.49 to 2.59 Å, where Al had 4 As at 2.46 Å. At a charge of −1, with one unpaired electron and 66% of the atoms' spin on two As and one Au, it has 4 As at 2.50 to 2.55 Å, where Al had 4 As at 2.46 Å. At a charge of −2, it has 4 As at 2.48 to 2.55 Å, where Al had 4 As at 2.46 Å.", "The defect's own relaxation in DD-RSH-CAM gained 0.01 eV at +2, 0.00 eV at +1, 0.00 eV at 0, 0.00 eV at −1 and 0.00 eV at −2.", "Of that relaxation, 0.04 eV is the correction for the cell's size, mostly for the ions' polarisation beyond it. The motion and its forces are only those within the cell. By the forces that set off that motion, the phonons' mean energy is 34 meV, and so the Huang–Rhys factor is 6.2. That makes the band 0.20 eV wide at half its height in the cold, and 0.26 eV at 300 K. The two states' parabolas cross 1.5 eV up, which is the classical barrier to capture without light. Any error in DD-RSH-CAM's gap passes into these energies. Stiff modes rule the phonons' mean energy, so the Huang–Rhys factor is a lower bound. This isn't the light of a transition within Au's own d or f shells, which wasn't calculated. This hybrid's light, as it's calculated here, wasn't checked against measurement.", "Where Au has a partly filled d or f shell, its levels are less sure, since its starting structures and spins come from semilocal functionals, and a hybrid too can misplace such a shell.", "The search can miss holes that are trapped on separate anions, and the hybrid was given a further start for them only where its notes say so, on one choice of atoms. So a state with several holes may lie lower than any here, by some tenths of an eV or more, which would move or add levels on the valence band's side.", "A further hole began with its spin parallel to the others. "]}, "run_times": ["HSE06 single point, with a search for lower states, in our DFT code, 2 runs (54 atoms): 132 to 182 s each on 8 vCPUs (AMD EPYC).", "HSE06 relaxation, with a search for lower states, in our DFT code, 9 runs (54 atoms): 67 to 3,167 s each on 8 vCPUs (AMD EPYC, Intel Xeon).", "HSE06 band edges of the host in our DFT code (2 atoms): 9 s on 16 vCPUs (Intel Xeon).", "DD-RSH-CAM single point, with a search for lower states, in our DFT code, 2 runs (54 atoms): 579 to 595 s each on 8 vCPUs (Intel Xeon).", "DD-RSH-CAM relaxation, with a search for lower states, in our DFT code, 9 runs (54 atoms): 252 to 2,096 s each on 8 vCPUs (AMD EPYC, Intel Xeon).", "DD-RSH-CAM band edges of the host in our DFT code (2 atoms): 17 s on 16 vCPUs (Intel Xeon).", "HSE06 single point of a reference in our DFT code, 2 runs (1 atoms): 9 s each on 8 vCPUs (AMD EPYC).", "r²SCAN single point, with a search for lower states, in our DFT code, 4 runs (54 atoms): 54 to 146 s each on 8 vCPUs (AMD EPYC, Intel Xeon).", "r²SCAN single point of a reference in our DFT code, 2 runs (1 atoms): 3 s each on 8 vCPUs (AMD EPYC).", "G₀W₀ of the host in our DFT code (2 atoms): 10 s on 16 vCPUs (AMD EPYC).", "G₀W₀ of a doped supercell in our DFT code (54 atoms): 100 s on 16 vCPUs (Intel Xeon)."]}